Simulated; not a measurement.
{"material": "amorphous Si₁O₀.₈N₀.₈ on Ge", "family": "amorphous insulators on silicon, germanium and other cubic channels", "design": {"channel": "Ge", "host": "Si", "guest": null, "share": 0.5, "nitrogen": 0.5}, "what": "one periodic stack of amorphous Si₁O₀.₈N₀.₈ and Ge(001), with two interfaces", "formula": "Ge88N54O55Si60", "method": "A stack is periodic, with two abrupt interfaces on Ge(001), and has no native oxide, interlayer, hydrogen or fixed charge. The insulator has just enough extra anions to take the electrons of the faces' cut bonds. The insulator was melted and quenched between the faces by the learned potential PET-MAD, with every mass set to 25 u, under restraints that keep the channel whole, its back bonds free of anions, the anions apart and the film unpolarised. Then r²SCAN relaxed it for up to about eight steps at one k-point, with the channel's inner planes held, and lined up the two sides by the potentials at their atoms. The insulator's edges are medians over 5 cells of the glass alone, which PET-MAD quenched and r²SCAN relaxed. They are from PBE0 with 1/ε∞ of exact exchange, in one snapshot of PET-MAD's zero-point and 300 K vibrations. The channel's edges are HSE06's at r²SCAN's lattice, with the valence edge raised as spin–orbit coupling raises r²SCAN's. The code is our DFT code, but for the channel's lattice and spin–orbit shift and the glass's ε∞, which are VASP's.", "check_against_measurements": {"summary": "This method failed its check, against internal photoemission from one group on 12 channels and photoemission from seven groups on silicon. Between channels, a change in the insulator's conduction edge over the channel's valence edge was 0.68 eV off (root mean square), where 0.5 was allowed and predicting no change gives 0.70. A change of insulator was 0.69 eV off for electrons, against 0.64, and 0.87 for holes, against 0.92. Without silica, both were about twice as far off as predicting no change. Against internal photoemission, the conduction edges of insulators other than silica lay 0.5 eV too low on silicon, on average, and 0.5 eV too high on germanium. Barriers for holes were 0.7 eV too high on average, and Al₂O₃'s and HfO₂'s on silicon 0.9 to 2.3 eV too high. Nine of the alloy channels weren't compared, SiGe among them. The channel's gap, which the barrier for electrons subtracts, is unchecked, as are the density, the permittivity and the bonds.", "properties": {}}, "caveats": ["The potential feels no long-range field, and it sets where the ions near the interface end up, and so the interface's dipole. Melting eight pairs again in r²SCAN moved their mean barriers by up to 0.7 eV, and the standard errors leave that out.", "A stack has a gap if r²SCAN gives it over 0.3 eV at its one k-point. The others are averaged in, and the mean is unsound if they are the majority.", "By our own rule, a cell is partly crystallised if its cations' strongest Bragg peak is over half a perfect crystal's. Glassy ones have 0.15 to 0.4 of it, and some lie between.", "The hybrid's gaps of these glasses can miss those of real films by about 2 eV either way. Silica's is 9.9 eV against a measured 8.9 (Afanas'ev and Stesmans, 2000)."], "this_stack": {"electron_barrier_ev": 3.455, "hole_barrier_ev": 2.355, "r2scan_gap_at_one_k_point_ev": 0.577}, "mean_of_all_stacks": {"electron_barrier_ev": null, "hole_barrier_ev": null, "percent_with_a_gap": 20.0}, "partly_crystallised": false, "strongest_bragg_peak_of_the_cations": 0.188, "mean_atom_of_the_channel_faces": {"bonds_to_insulator_anions": 1.875, "bonds_to_insulator_cations": 0.188, "bonds_along_the_face": 0.25, "share_with_under_four_bonds": 0.062}, "largest_force_left_ev_angstrom": 0.107, "quench_ps": 13.8, "structure_from_learned_potential": {"lattice_angstrom": [[11.361, 0.0, 0.0], [0.0, 11.361, 0.0], [0.0, 0.0, 33.257]], "sites_fractional": [["Ge", 0.9617, 0.0129, 0.4165], ["Ge", 0.2872, 0.2548, 0.4268], ["Ge", 0.9673, 0.4508, 0.4246], ["Ge", 0.2865, 0.8037, 0.4264], ["Ge", 0.5342, 0.9964, 0.4237], ["Ge", 0.7983, 0.3095, 0.442], ["Ge", 0.4932, 0.4755, 0.4124], ["Ge", 0.6562, 0.7383, 0.4459], ["Ge", 0.1318, 0.3654, 0.3863], ["Ge", 0.389, 0.1159, 0.384], ["Ge", 0.1146, 0.8784, 0.3866], ["Ge", 0.3727, 0.6359, 0.3839], ["Ge", 0.646, 0.3535, 0.3831], ["Ge", 0.8482, 0.1528, 0.3792], ["Ge", 0.6441, 0.8684, 0.3801], ["Ge", 0.8598, 0.6248, 0.3957], ["Ge", 0.0017, 0.2514, 0.341], ["Ge", 0.2476, 0.998, 0.343], ["Ge", 0.9945, 0.7392, 0.3458], ["Ge", 0.2484, 0.5028, 0.343], ["Ge", 0.5038, 0.2457, 0.341], ["Ge", 0.7545, 0.0038, 0.3387], ["Ge", 0.5028, 0.7521, 0.3409], ["Ge", 0.7549, 0.5018, 0.3437], ["Ge", 0.125, 0.125, 0.2989], ["Ge", 0.375, 0.375, 0.2989], ["Ge", 0.125, 0.625, 0.2989], ["Ge", 0.375, 0.875, 0.2989], ["Ge", 0.625, 0.125, 0.2989], ["Ge", 0.875, 0.375, 0.2989], ["Ge", 0.625, 0.625, 0.2989], ["Ge", 0.875, 0.875, 0.2989], ["Ge", 0.0, 0.0, 0.2562], ["Ge", 0.25, 0.25, 0.2562], ["Ge", 0.0, 0.5, 0.2562], ["Ge", 0.25, 0.75, 0.2562], ["Ge", 0.5, 0.0, 0.2562], ["Ge", 0.75, 0.25, 0.2562], ["Ge", 0.5, 0.5, 0.2562], ["Ge", 0.75, 0.75, 0.2562], ["Ge", 0.125, 0.375, 0.2135], ["Ge", 0.375, 0.125, 0.2135], ["Ge", 0.125, 0.875, 0.2135], ["Ge", 0.375, 0.625, 0.2135], ["Ge", 0.625, 0.375, 0.2135], ["Ge", 0.875, 0.125, 0.2135], ["Ge", 0.625, 0.875, 0.2135], ["Ge", 0.875, 0.625, 0.2135], ["Ge", 0.0, 0.25, 0.1708], ["Ge", 0.25, 0.0, 0.1708], ["Ge", 0.0, 0.75, 0.1708], ["Ge", 0.25, 0.5, 0.1708], ["Ge", 0.5, 0.25, 0.1708], ["Ge", 0.75, 0.0, 0.1708], ["Ge", 0.5, 0.75, 0.1708], ["Ge", 0.75, 0.5, 0.1708], ["Ge", 0.125, 0.125, 0.1281], ["Ge", 0.375, 0.375, 0.1281], ["Ge", 0.125, 0.625, 0.1281], ["Ge", 0.375, 0.875, 0.1281], ["Ge", 0.625, 0.125, 0.1281], ["Ge", 0.875, 0.375, 0.1281], ["Ge", 0.625, 0.625, 0.1281], ["Ge", 0.875, 0.875, 0.1281], ["Ge", 0.0136, 0.9905, 0.0845], ["Ge", 0.2491, 0.2527, 0.0876], ["Ge", 0.9991, 0.5021, 0.0849], ["Ge", 0.2531, 0.7493, 0.084], ["Ge", 0.4986, 0.0062, 0.0852], ["Ge", 0.7473, 0.2527, 0.0824], ["Ge", 0.5095, 0.4947, 0.0852], ["Ge", 0.7524, 0.7548, 0.0837], ["Ge", 0.1379, 0.3859, 0.0453], ["Ge", 0.3887, 0.15, 0.0448], ["Ge", 0.1492, 0.8795, 0.0362], ["Ge", 0.3794, 0.6178, 0.0452], ["Ge", 0.626, 0.3764, 0.0348], ["Ge", 0.8935, 0.1302, 0.0468], ["Ge", 0.6167, 0.8812, 0.0416], ["Ge", 0.8791, 0.627, 0.0411], ["Ge", 0.0313, 0.2453, 0.0051], ["Ge", 0.2608, 0.0473, 0.9996], ["Ge", 0.0102, 0.7487, 0.998], ["Ge", 0.3048, 0.4574, 0.0049], ["Ge", 0.4599, 0.2957, 0.9927], ["Ge", 0.819, 0.9943, 0.9972], ["Ge", 0.5076, 0.7356, 0.0032], ["Ge", 0.7287, 0.537, 0.9966], ["N", 0.5672, 0.007, 0.9127], ["N", 0.2661, 0.1764, 0.4755], ["O", 0.7531, 0.3061, 0.9402], ["N", 0.9159, 0.5993, 0.5356], ["O", 0.8558, 0.8699, 0.7907], ["Si", 0.9169, 0.0077, 0.7081], ["Si", 0.0628, 0.3869, 0.8], ["O", 0.0314, 0.8931, 0.9301], ["N", 0.0402, 0.5096, 0.6978], ["Si", 0.1919, 0.836, 0.8376], ["Si", 0.394, 0.4147, 0.4893], ["Si", 0.1307, 0.1045, 0.481], ["N", 0.9313, 0.0904, 0.8069], ["O", 0.6411, 0.642, 0.8845], ["N", 0.7734, 0.2718, 0.8032], ["N", 0.7067, 0.7351, 0.7423], ["N", 0.1808, 0.708, 0.7307], ["Si", 0.3261, 0.6602, 0.7151], ["Si", 0.2862, 0.5222, 0.5414], ["N", 0.3739, 0.5492, 0.5835], ["Si", 0.1151, 0.2079, 0.9339], ["Si", 0.074, 0.5945, 0.7392], ["O", 0.2705, 0.7564, 0.478], ["Si", 0.3984, 0.6825, 0.799], ["N", 0.4098, 0.8424, 0.6151], ["O", 0.7739, 0.6659, 0.8149], ["N", 0.7696, 0.5486, 0.5926], ["O", 0.7613, 0.4286, 0.8702], ["Si", 0.7705, 0.0515, 0.4825], ["Si", 0.2854, 0.4704, 0.7699], ["N", 0.3677, 0.9598, 0.6889], ["Si", 0.2106, 0.1135, 0.5962], ["N", 0.4717, 0.2388, 0.9396], ["Si", 0.77, 0.6301, 0.5467], ["N", 0.5672, 0.6621, 0.6112], ["Si", 0.1555, 0.5664, 0.9333], ["Si", 0.8988, 0.8002, 0.6565], ["O", 0.9449, 0.8747, 0.6184], ["N", 0.724, 0.8161, 0.9313], ["N", 0.1001, 0.7916, 0.5632], ["N", 0.0925, 0.8616, 0.801], ["Si", 0.626, 0.471, 0.4962], ["N", 0.7743, 0.5436, 0.9417], ["O", 0.492, 0.8286, 0.96], ["Si", 0.3194, 0.5528, 0.6332], ["N", 0.4695, 0.9687, 0.8335], ["N", 0.7591, 0.4092, 0.4891], ["N", 0.1185, 0.0079, 0.578], ["N", 0.1507, 0.2079, 0.6316], ["O", 0.6936, 0.802, 0.4937], ["O", 0.1567, 0.509, 0.8886], ["N", 0.4234, 0.7172, 0.7483], ["O", 0.37, 0.3892, 0.8762], ["N", 0.2803, 0.3821, 0.5213], ["Si", 0.3142, 0.9267, 0.6424], ["N", 0.054, 0.6703, 0.9452], ["N", 0.1336, 0.4954, 0.7741], ["N", 0.8205, 0.1959, 0.4868], ["Si", 0.3515, 0.0413, 0.8459], ["O", 0.2347, 0.9607, 0.8544], ["O", 0.1329, 0.7604, 0.8746], ["O", 0.5239, 0.3723, 0.5051], ["Si", 0.0458, 0.6455, 0.5596], ["Si", 0.4878, 0.3308, 0.8968], ["O", 0.5539, 0.9085, 0.7498], ["N", 0.438, 0.8689, 0.4411], ["N", 0.8758, 0.977, 0.8781], ["Si", 0.4051, 0.1099, 0.6965], ["O", 0.8759, 0.0839, 0.9463], ["O", 0.639, 0.051, 0.4606], ["O", 0.3151, 0.1472, 0.8151], ["O", 0.5323, 0.2172, 0.7867], ["N", 0.6145, 0.642, 0.9781], ["O", 0.3194, 0.0495, 0.6181], ["Si", 0.9718, 0.0119, 0.9144], ["N", 0.9968, 0.3056, 0.7603], ["Si", 0.9744, 0.9536, 0.7894], ["Si", 0.0557, 0.587, 0.652], ["N", 0.1509, 0.1525, 0.9802], ["O", 0.8542, 0.1179, 0.7326], ["Si", 0.8411, 0.3401, 0.8443], ["Si", 0.5923, 0.9754, 0.8584], ["O", 0.8652, 0.9719, 0.4567], ["O", 0.1659, 0.3472, 0.8328], ["N", 0.9918, 0.2862, 0.9506], ["N", 0.3796, 0.5596, 0.5012], ["O", 0.9529, 0.416, 0.8296], ["O", 0.366, 0.2176, 0.6686], ["Si", 0.7165, 0.6741, 0.612], ["Si", 0.4879, 0.7443, 0.644], ["O", 0.0632, 0.1142, 0.4392], ["O", 0.9851, 0.0608, 0.6676], ["N", 0.3909, 0.6497, 0.6673], ["O", 0.8999, 0.7492, 0.8852], ["Si", 0.2479, 0.2939, 0.6618], ["N", 0.6873, 0.0837, 0.8393], ["N", 0.8949, 0.3477, 0.561], ["O", 0.3615, 0.1377, 0.7408], ["Si", 0.0275, 0.7655, 0.9065], ["N", 0.0203, 0.9461, 0.7389], ["Si", 0.6847, 0.6674, 0.9317], ["Si", 0.0803, 0.8071, 0.7519], ["Si", 0.0806, 0.8848, 0.6047], ["N", 0.576, 0.8241, 0.6774], ["N", 0.4881, 0.7615, 0.4546], ["N", 0.6623, 0.9681, 0.9936], ["Si", 0.8686, 0.2316, 0.928], ["N", 0.6842, 0.8529, 0.8538], ["Si", 0.6871, 0.8723, 0.5375], ["Si", 0.8287, 0.3112, 0.5199], ["O", 0.5466, 0.077, 0.6958], ["O", 0.3615, 0.0252, 0.9594], ["O", 0.2019, 0.2905, 0.9102], ["O", 0.1576, 0.5783, 0.5393], ["N", 0.8702, 0.2208, 0.8764], ["N", 0.5435, 0.7097, 0.8088], ["Si", 0.514, 0.937, 0.7039], ["N", 0.6269, 0.576, 0.5323], ["O", 0.2767, 0.1861, 0.5614], ["O", 0.5709, 0.4337, 0.9162], ["Si", 0.5643, 0.7669, 0.7607], ["Si", 0.1724, 0.9137, 0.5403], ["Si", 0.2267, 0.3855, 0.8753], ["Si", 0.7165, 0.793, 0.6946], ["N", 0.8317, 0.8946, 0.6907], ["Si", 0.434, 0.8667, 0.5644], ["Si", 0.3893, 0.2111, 0.7806], ["O", 0.1786, 0.8759, 0.6413], ["Si", 0.8353, 0.0937, 0.8481], ["O", 0.5863, 0.5387, 0.4536], ["O", 0.1917, 0.6112, 0.64], ["O", 0.0742, 0.1028, 0.9036], ["N", 0.0099, 0.5576, 0.6037], ["O", 0.3646, 0.118, 0.8874], ["N", 0.4472, 0.7375, 0.5402], ["Si", 0.8304, 0.7339, 0.7756], ["Si", 0.0328, 0.3584, 0.7096], ["O", 0.3351, 0.3402, 0.7736], ["Si", 0.8979, 0.4874, 0.5779], ["N", 0.7766, 0.7126, 0.6558], ["O", 0.5691, 0.2773, 0.8601], ["Si", 0.657, 0.7105, 0.8411], ["O", 0.3, 0.7576, 0.8218], ["O", 0.7623, 0.9921, 0.5272], ["Si", 0.2284, 0.2463, 0.5209], ["Si", 0.6091, 0.9065, 0.9482], ["O", 0.8951, 0.86, 0.9924], ["Si", 0.4436, 0.0926, 0.9264], ["O", 0.3134, 0.5191, 0.7251], ["N", 0.9675, 0.6937, 0.7555], ["O", 0.5616, 0.928, 0.5543], ["O", 0.356, 0.547, 0.8033], ["Si", 0.7138, 0.429, 0.9161], ["Si", 0.7968, 0.8509, 0.8866], ["Si", 0.633, 0.2128, 0.821], ["N", 0.9453, 0.2986, 0.6751], ["N", 0.2619, 0.524, 0.9601], ["N", 0.3855, 0.3791, 0.4401], ["O", 0.2977, 0.4141, 0.6431], ["Si", 0.3988, 0.7046, 0.4934], ["O", 0.3163, 0.9234, 0.5435], ["O", 0.0903, 0.1989, 0.5165], ["Si", 0.8869, 0.1999, 0.7723], ["N", 0.7436, 0.766, 0.5689], ["Si", 0.5064, 0.6192, 0.5655], ["Si", 0.02, 0.1933, 0.6558], ["O", 0.1719, 0.311, 0.7027], ["O", 0.1348, 0.9678, 0.4966], ["O", 0.0094, 0.7169, 0.667]]}, "structure_after_r2scan": {"lattice_angstrom": [[11.361, 0.0, 0.0], [0.0, 11.361, 0.0], [0.0, 0.0, 33.257]], "sites_fractional": [["Ge", 0.9355, 0.028, 0.417], ["Ge", 0.2664, 0.2616, 0.4275], ["Ge", 0.9695, 0.4651, 0.4407], ["Ge", 0.2578, 0.8148, 0.4273], ["Ge", 0.5098, 0.9962, 0.4227], ["Ge", 0.7787, 0.3311, 0.4444], ["Ge", 0.4669, 0.4892, 0.411], ["Ge", 0.6071, 0.7421, 0.4517], ["Ge", 0.1078, 0.3721, 0.3866], ["Ge", 0.3764, 0.1255, 0.3837], ["Ge", 0.0937, 0.8929, 0.3869], ["Ge", 0.3492, 0.6473, 0.3838], ["Ge", 0.629, 0.3651, 0.3875], ["Ge", 0.8283, 0.1657, 0.3777], ["Ge", 0.6315, 0.8588, 0.3834], ["Ge", 0.898, 0.587, 0.3835], ["Ge", 0.9959, 0.2465, 0.3402], ["Ge", 0.2432, 0.999, 0.3429], ["Ge", 0.9965, 0.744, 0.3436], ["Ge", 0.24, 0.4969, 0.3432], ["Ge", 0.5027, 0.2485, 0.3415], ["Ge", 0.7517, 0.9987, 0.3406], ["Ge", 0.4949, 0.7461, 0.3412], ["Ge", 0.7456, 0.496, 0.3426], ["Ge", 0.125, 0.125, 0.2989], ["Ge", 0.375, 0.375, 0.2989], ["Ge", 0.125, 0.625, 0.2989], ["Ge", 0.375, 0.875, 0.2989], ["Ge", 0.625, 0.125, 0.2989], ["Ge", 0.875, 0.375, 0.2989], ["Ge", 0.625, 0.625, 0.2989], ["Ge", 0.875, 0.875, 0.2989], ["Ge", 0.0, 0.0, 0.2562], ["Ge", 0.25, 0.25, 0.2562], ["Ge", 0.0, 0.5, 0.2562], ["Ge", 0.25, 0.75, 0.2562], ["Ge", 0.5, 0.0, 0.2562], ["Ge", 0.75, 0.25, 0.2562], ["Ge", 0.5, 0.5, 0.2562], ["Ge", 0.75, 0.75, 0.2562], ["Ge", 0.125, 0.375, 0.2135], ["Ge", 0.375, 0.125, 0.2135], ["Ge", 0.125, 0.875, 0.2135], ["Ge", 0.375, 0.625, 0.2135], ["Ge", 0.625, 0.375, 0.2135], ["Ge", 0.875, 0.125, 0.2135], ["Ge", 0.625, 0.875, 0.2135], ["Ge", 0.875, 0.625, 0.2135], ["Ge", 0.0, 0.25, 0.1708], ["Ge", 0.25, 0.0, 0.1708], ["Ge", 0.0, 0.75, 0.1708], ["Ge", 0.25, 0.5, 0.1708], ["Ge", 0.5, 0.25, 0.1708], ["Ge", 0.75, 0.0, 0.1708], ["Ge", 0.5, 0.75, 0.1708], ["Ge", 0.75, 0.5, 0.1708], ["Ge", 0.125, 0.125, 0.1281], ["Ge", 0.375, 0.375, 0.1281], ["Ge", 0.125, 0.625, 0.1281], ["Ge", 0.375, 0.875, 0.1281], ["Ge", 0.625, 0.125, 0.1281], ["Ge", 0.875, 0.375, 0.1281], ["Ge", 0.625, 0.625, 0.1281], ["Ge", 0.875, 0.875, 0.1281], ["Ge", 0.0112, 0.9902, 0.085], ["Ge", 0.246, 0.2546, 0.0885], ["Ge", 0.9982, 0.5023, 0.0853], ["Ge", 0.2505, 0.7495, 0.0848], ["Ge", 0.4965, 0.0073, 0.0859], ["Ge", 0.7455, 0.2523, 0.0832], ["Ge", 0.5085, 0.4949, 0.0858], ["Ge", 0.7513, 0.7551, 0.0837], ["Ge", 0.13, 0.3811, 0.0449], ["Ge", 0.3801, 0.1471, 0.0461], ["Ge", 0.142, 0.8755, 0.0364], ["Ge", 0.3721, 0.6128, 0.047], ["Ge", 0.6192, 0.3715, 0.0354], ["Ge", 0.8848, 0.1242, 0.0474], ["Ge", 0.6085, 0.8769, 0.043], ["Ge", 0.8743, 0.6234, 0.0413], ["Ge", 0.0216, 0.2378, 0.0063], ["Ge", 0.2494, 0.0443, 0.0024], ["Ge", 0.0004, 0.7475, 0.9983], ["Ge", 0.2947, 0.4577, 0.0053], ["Ge", 0.4476, 0.2925, 0.9947], ["Ge", 0.8077, 0.9906, 0.9981], ["Ge", 0.5009, 0.7293, 0.0058], ["Ge", 0.7223, 0.5318, 0.9983], ["N", 0.5516, 0.0017, 0.9153], ["N", 0.2443, 0.1822, 0.4764], ["O", 0.7369, 0.3009, 0.9431], ["N", 0.8859, 0.607, 0.5385], ["O", 0.8312, 0.8702, 0.7933], ["Si", 0.8885, 0.0103, 0.7098], ["Si", 0.0375, 0.3865, 0.8022], ["O", 0.0117, 0.8889, 0.9307], ["N", 0.0098, 0.5116, 0.7], ["Si", 0.1677, 0.8358, 0.8378], ["Si", 0.3658, 0.429, 0.4879], ["Si", 0.1077, 0.1123, 0.4821], ["N", 0.9079, 0.0906, 0.8082], ["O", 0.6218, 0.638, 0.8872], ["N", 0.7484, 0.269, 0.8059], ["N", 0.6799, 0.739, 0.7448], ["N", 0.1534, 0.7075, 0.7326], ["Si", 0.2986, 0.6601, 0.7176], ["Si", 0.2583, 0.5252, 0.5432], ["N", 0.3442, 0.5497, 0.5858], ["Si", 0.0994, 0.201, 0.9347], ["Si", 0.0466, 0.5947, 0.7415], ["O", 0.2328, 0.7645, 0.4784], ["Si", 0.3739, 0.6793, 0.8011], ["N", 0.3788, 0.8505, 0.6182], ["O", 0.749, 0.6634, 0.8166], ["N", 0.7379, 0.5578, 0.5942], ["O", 0.7362, 0.4229, 0.8724], ["Si", 0.7398, 0.0609, 0.4824], ["Si", 0.2585, 0.4694, 0.7722], ["N", 0.3342, 0.9609, 0.6926], ["Si", 0.1789, 0.1206, 0.5986], ["N", 0.4538, 0.2331, 0.9422], ["Si", 0.7401, 0.6421, 0.5488], ["N", 0.5351, 0.67, 0.6134], ["Si", 0.1437, 0.5676, 0.9348], ["Si", 0.8681, 0.8035, 0.6586], ["O", 0.9141, 0.8774, 0.6203], ["N", 0.7105, 0.8108, 0.9328], ["N", 0.0706, 0.7975, 0.5651], ["N", 0.0686, 0.8636, 0.8016], ["Si", 0.6034, 0.4917, 0.4971], ["N", 0.7612, 0.5375, 0.9427], ["O", 0.4818, 0.8181, 0.9618], ["Si", 0.2896, 0.5543, 0.6356], ["N", 0.4456, 0.9675, 0.8377], ["N", 0.7347, 0.4256, 0.4917], ["N", 0.0867, 0.0144, 0.5802], ["N", 0.1187, 0.2157, 0.6338], ["O", 0.6734, 0.7888, 0.4977], ["O", 0.1429, 0.5075, 0.8908], ["N", 0.3989, 0.7131, 0.7507], ["O", 0.3518, 0.3857, 0.8789], ["N", 0.2592, 0.387, 0.5214], ["Si", 0.2814, 0.9326, 0.6456], ["N", 0.0396, 0.6695, 0.9463], ["N", 0.107, 0.4957, 0.7765], ["N", 0.7829, 0.2077, 0.4881], ["Si", 0.3278, 0.0391, 0.8507], ["O", 0.2087, 0.9599, 0.8555], ["O", 0.1126, 0.7573, 0.8748], ["O", 0.5009, 0.3921, 0.4994], ["Si", 0.0167, 0.65, 0.5622], ["Si", 0.4689, 0.3264, 0.8998], ["O", 0.5217, 0.908, 0.7534], ["N", 0.402, 0.8852, 0.4442], ["N", 0.8561, 0.9728, 0.8788], ["Si", 0.3698, 0.11, 0.7023], ["O", 0.8584, 0.0778, 0.9475], ["O", 0.6095, 0.0538, 0.4602], ["O", 0.297, 0.1547, 0.823], ["O", 0.5073, 0.216, 0.7895], ["N", 0.6079, 0.6364, 0.9811], ["O", 0.2853, 0.056, 0.6216], ["Si", 0.9528, 0.0073, 0.9146], ["N", 0.9678, 0.308, 0.7626], ["Si", 0.9496, 0.9543, 0.7906], ["Si", 0.0247, 0.5897, 0.6545], ["N", 0.1402, 0.1461, 0.9807], ["O", 0.8264, 0.1194, 0.7347], ["Si", 0.8175, 0.336, 0.8467], ["Si", 0.5711, 0.9716, 0.8607], ["O", 0.8368, 0.9849, 0.4564], ["O", 0.1436, 0.3478, 0.8345], ["N", 0.9766, 0.2778, 0.9526], ["N", 0.3463, 0.5706, 0.5021], ["O", 0.9299, 0.4123, 0.8331], ["O", 0.3309, 0.218, 0.6747], ["Si", 0.684, 0.6807, 0.6146], ["Si", 0.4561, 0.7499, 0.6467], ["O", 0.039, 0.1238, 0.4408], ["O", 0.955, 0.0648, 0.6691], ["N", 0.3609, 0.6522, 0.6694], ["O", 0.8813, 0.7441, 0.8857], ["Si", 0.2164, 0.2973, 0.6653], ["N", 0.6652, 0.0794, 0.841], ["N", 0.8595, 0.3534, 0.5643], ["O", 0.3279, 0.1319, 0.7473], ["Si", 0.0085, 0.7615, 0.9069], ["N", 0.9921, 0.9461, 0.7398], ["Si", 0.6716, 0.6624, 0.9336], ["Si", 0.0533, 0.8077, 0.7529], ["Si", 0.0496, 0.8902, 0.6068], ["N", 0.5446, 0.828, 0.6805], ["N", 0.4536, 0.7853, 0.4626], ["N", 0.6512, 0.9625, 0.9951], ["Si", 0.852, 0.227, 0.9299], ["N", 0.6618, 0.8486, 0.8561], ["Si", 0.6572, 0.876, 0.5393], ["Si", 0.7941, 0.3205, 0.5226], ["O", 0.5116, 0.0793, 0.7012], ["O", 0.3606, 0.0158, 0.9663], ["O", 0.1822, 0.2884, 0.9114], ["O", 0.1284, 0.5787, 0.5428], ["N", 0.8487, 0.2165, 0.8785], ["N", 0.5183, 0.7064, 0.8115], ["Si", 0.4811, 0.9384, 0.7077], ["N", 0.5938, 0.5864, 0.5355], ["O", 0.2477, 0.193, 0.5641], ["O", 0.5526, 0.4278, 0.92], ["Si", 0.5377, 0.7664, 0.7635], ["Si", 0.1413, 0.9215, 0.5425], ["Si", 0.2083, 0.3828, 0.8766], ["Si", 0.6865, 0.7977, 0.6971], ["N", 0.8014, 0.8989, 0.6925], ["Si", 0.4011, 0.8732, 0.5675], ["Si", 0.3635, 0.2112, 0.7853], ["O", 0.146, 0.8815, 0.6436], ["Si", 0.8132, 0.0907, 0.8496], ["O", 0.5791, 0.5736, 0.4543], ["O", 0.1614, 0.6114, 0.6423], ["O", 0.0551, 0.0986, 0.9043], ["N", 0.9785, 0.5618, 0.6061], ["O", 0.3367, 0.1029, 0.8947], ["N", 0.4055, 0.742, 0.5444], ["Si", 0.8043, 0.7349, 0.7777], ["Si", 0.0005, 0.3607, 0.7119], ["O", 0.3102, 0.3395, 0.7758], ["Si", 0.8651, 0.4946, 0.5801], ["N", 0.7451, 0.7172, 0.6582], ["O", 0.5468, 0.2694, 0.8634], ["Si", 0.6333, 0.7068, 0.8434], ["O", 0.2762, 0.7586, 0.8223], ["O", 0.7289, 0.9949, 0.5261], ["Si", 0.2075, 0.2511, 0.5222], ["Si", 0.5959, 0.9002, 0.95], ["O", 0.8838, 0.8568, 0.9943], ["Si", 0.4294, 0.0849, 0.9304], ["O", 0.286, 0.5191, 0.7275], ["N", 0.941, 0.6946, 0.7577], ["O", 0.5293, 0.9296, 0.5545], ["O", 0.3292, 0.5448, 0.8061], ["Si", 0.6957, 0.423, 0.9188], ["Si", 0.7782, 0.8459, 0.8874], ["Si", 0.6093, 0.2084, 0.8234], ["N", 0.9131, 0.3025, 0.6773], ["N", 0.252, 0.5358, 0.9625], ["N", 0.3554, 0.3959, 0.4387], ["O", 0.2706, 0.4156, 0.6465], ["Si", 0.3583, 0.7173, 0.4971], ["O", 0.2855, 0.9329, 0.5459], ["O", 0.0681, 0.2074, 0.5173], ["Si", 0.8607, 0.2002, 0.7743], ["N", 0.7139, 0.7755, 0.5723], ["Si", 0.4736, 0.6252, 0.5684], ["Si", 0.9876, 0.1981, 0.6577], ["O", 0.1396, 0.3138, 0.7059], ["O", 0.1064, 0.9767, 0.4986], ["O", 0.9786, 0.7201, 0.6692]]}, "definitions": "The barrier for holes is the channel's valence edge less the insulator's, and that for electrons is the insulator's conduction edge less the channel's. By our own rule, the glass's valence edge passes over one filled level for every 20 anions, which in oxides usually puts it 0.2 to 0.7 eV under the highest, and with nitrogen can put it further. Its conduction edge passes over up to as many empty levels that are spread over fewer than ten atoms.", "notes_on_the_results": {"why_null": "Most of this design's stacks have no gap, so charge can cross their interfaces and pin the line-up. The mean barriers are left null, as are those of each stack with no gap."}, "run_times": ["r²SCAN and HSE06 on the channel's crystal in our DFT code (8 atoms): 44 s on 16 vCPUs (Intel Xeon).", "melt, quench and vibrations of the glass with PET-MAD, 6 runs (125 atoms): 1,807 to 3,124 s each on 4 vCPUs (AMD EPYC).", "r²SCAN relaxation of the glass in our DFT code, 5 runs (125 atoms): 89 to 434 s each on 16 vCPUs (AMD EPYC).", "levels of the glass in our DFT code, once with HSE06 and twice with dielectric-dependent PBE0, 5 runs (125 atoms): 281 to 481 s each on 16 vCPUs (AMD EPYC, Intel Xeon).", "r²SCAN relaxation of the glass in our DFT code, with no result: 279 s on 16 vCPUs (AMD EPYC).", "melt and quench of the insulator on the channel with PET-MAD, 10 runs (257 atoms): 846 to 3,329 s each on 16 vCPUs (AMD EPYC, Intel Xeon).", "r²SCAN relaxation of the stack in our DFT code, 10 runs (257 atoms): 271 to 1,049 s each on 16 vCPUs (AMD EPYC, Intel Xeon)."]}